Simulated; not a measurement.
{"formula": "C5H5BBrF4N", "space_group": "C2/c", "property": "orbital make-up of the electronic states", "method": {"name": "r²SCAN+rVV10, with Löwdin's projections of the states", "program": "our DFT code", "known_error": "In our tests on 61 crystals, our DFT code and VASP agreed within 0.05 eV on a centre and 1 point on a share nine times in ten, but another choice of orbitals often changes a share by 10 to 60% of itself, and typically moves a centre by 0.1 eV, or by 0.3 for an early metal's d and 0.7 for a metal's p."}, "notes": ["Our DFT code projects the states on free atoms' orbitals, made orthogonal by Löwdin's method, and our own script averages over energy, so counts and shares are approximate.", "A shell's centre is the mean energy of the middle 80% of its filled states, over all its element's atoms, and its marks are the means around their 10% and 90% points. Its count includes its share of the bonds, so a formally empty shell has one too.", "Energies are from the valence-band top, and states are counted down to −12 eV. A shell may have gaps between its marks, so its centre is a mean and needn't be a level. Weight in a distant band can pull a mark far out, and the centre too.", "The shares of the highest filled and the lowest empty state are means over any states that are degenerate with them. Those within 0.3 eV can differ, since a flatter band nearby can outweigh that state.", "The rest of the states lies in shells that aren't named, such as most elements' outer s, or in no orbital, as between the atoms.", "These states are calculated without spin–orbit coupling, which would split Br 4p.", "The remaining notes are on the crystal's structure and ground state.", "In a crystal of molecules, the gap in r²SCAN+rVV10 was typically 35 to 45% narrower than by G₀W₀ in our tests."], "caution": "Some of these results are doubtful; see the notes after them.", "structure": {"cell": {"a": 5.141, "b": 22.645, "c": 7.176, "beta": 110.1}, "sites": [["C", "4e", 0, 0.1875, 0.25], ["C", "8f", 0.1316, 0.0964, 0.1446], ["C", "8f", 0.1347, 0.1572, 0.141], ["H", "4e", 0, 0.0232, 0.25], ["H", "8f", 0.2309, 0.0695, 0.0646], ["H", "8f", 0.2402, 0.1795, 0.0544], ["B", "4e", 0, 0.4311, 0.25], ["N", "4e", 0, 0.0683, 0.25], ["Br", "4e", 0, 0.2705, 0.25], ["F", "8f", 0.0008, 0.3954, 0.4091], ["F", "8f", 0.2372, 0.4672, 0.3081]], "relaxed_in": "r²SCAN+rVV10", "starting_structure": "a measured one from the Crystallography Open Database"}, "values": {"filled_shells": {"C 2p": {"electrons_per_atom": 2.7, "centre_eV": -4.42, "lower_mark_eV": -9.2, "upper_mark_eV": -0.6}, "H 1s": {"electrons_per_atom": 0.6, "centre_eV": -5.67, "lower_mark_eV": -9.7, "upper_mark_eV": -3.1}, "B 2p": {"electrons_per_atom": 0.8, "centre_eV": -5.44, "lower_mark_eV": -5.8, "upper_mark_eV": -4.5}, "N 2p": {"electrons_per_atom": 3.5, "centre_eV": -6.11, "lower_mark_eV": -10.5, "upper_mark_eV": -1.9}, "Br 4p": {"electrons_per_atom": 5.0, "centre_eV": -1.42, "lower_mark_eV": -4.7, "upper_mark_eV": -0.2}, "F 2p": {"electrons_per_atom": 5.6, "centre_eV": -3.2, "lower_mark_eV": -6.1, "upper_mark_eV": -1.6}}, "shares_within_0.3_eV_of_the_valence_band_top_percent": {"Br 4p": 58, "C 2p": 33, "N 2p": 7, "F 2p": 2, "the rest": 1}, "shares_within_0.3_eV_of_the_conduction_band_bottom_percent": {"C 2p": 70, "N 2p": 21, "Br 4p": 4, "the rest": 4}, "shares_of_the_highest_filled_state_percent": {"Br 4p": 82, "C 2p": 12, "N 2p": 4, "F 2p": 2}, "shares_of_the_lowest_empty_state_percent": {"C 2p": 70, "N 2p": 22, "Br 4p": 4, "the rest": 4}}, "ground_state": {"method": "r²SCAN+rVV10", "program": "our DFT code", "energy_above_hull_meV_per_atom": 174, "magnetic_order": "none"}, "notes_on_the_results": {"notes": ["What a shell has below the lowest energy that is counted, as in the 2s bands of N, O and F, is left out, so its count can be short. That limit may run through a band here, so the marks and centres of N 2p may depend on it.", "The remaining notes are on the crystal's structure and ground state.", "Its volume ends 7% smaller than in the measured structure from which it began. The calculation leaves out thermal and zero-point expansion."]}, "run_times": {"this_property": ["Our DFT code, r²SCAN+rVV10 single point with density of states (34 atoms, 144 k-points, 1,296-point k-mesh for the density of states): 64 s on 16 vCPUs (AMD EPYC)."]}}